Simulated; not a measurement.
{"formula": "TiFeRuAl", "space_group": "F-43m", "property": "magnetic ground state among collinear orders", "method": {"name": "r²SCAN", "program": "dft", "known_error": "On metals of V to Ni other than oxides and halides in our tests, it told rightly whether a magnet has a net moment or is an antiferromagnet in 82 of 96, made strong magnets' net moments 14% too large on average, and gave moments to 13 of 22 that have no magnetic order. Its competing phases and elements may have used any of our builds. Put on one zero, their energies agreed within 0.13 meV per atom in nine of ten, but about one magnetic run in fifty ended in another state."}, "notes": ["The moments are spins alone, and a site's is that within a sphere whose radius is about 0.4 of its atom's shortest bond.", "r²SCAN puts the magnetic metals Cr, Fe and Co too low in energy beside many of their compounds, so one that has been made can seem unstable, most of all where that element is among its competing phases.", "Plain r²SCAN's moments in the antiferromagnetic metals that we tested were about right where the measured ones are large, but 1 to 2 μB too high where those are about 2 μB or less. Plain r²SCAN also gives moments, small or large, to many metals that have no magnetic order."], "caution": "Some of these results are doubtful; see the notes after them.", "values": {"magnetic_order": "antiferromagnetic", "kind_of_order_is_decided_in_this_method": true, "net_moment_μB_per_formula_unit": 0.0, "site_moments_μB": {"Fe": [1.73, -1.73]}, "list_of_orders": [{"order": "parallel spins", "energy_meV_per_magnetic_atom": 0}, {"order": "spins opposed in 1/4 of the Fe–Fe pairs at 4.21 Å and half at 5.96 Å", "energy_meV_per_magnetic_atom": 3.6}, {"order": "spins opposed in half of the Fe–Fe pairs at 4.21 Å and all at 5.96 Å", "energy_meV_per_magnetic_atom": 5.8}, {"order": "the ground state's order (spins opposed in 2/3 of the Fe–Fe pairs at 4.21 Å and 1/3 at 5.96 Å)", "energy_meV_per_magnetic_atom": 11.4}]}, "structure": {"cell": {"a": 5.98}, "sites": [["Ti", "4a", 0, 0, 0], ["Fe", "4c", 0.25, 0.25, 0.25], ["Ru", "4d", 0.75, 0.75, 0.75], ["Al", "4b", 0.5, 0.5, 0.5]], "relaxed_in": "r²SCAN", "starting_structure": "a calculated one from the Open Quantum Materials Database"}, "ground_state": {"method": "r²SCAN", "program": "dft", "energy_above_hull_meV_per_atom": 56}, "notes_on_the_results": {"notes": ["By their coarse meshes of k-points, the list's energies can be several meV off.", "Spins are opposed in 2/3 of the Fe–Fe pairs at 4.23 Å and in 1/3 at 5.98 Å.", "This is the lowest state found from ten collinear starts. The list's distances and energies, per Fe, are from rougher runs with fewer k-points, on the structure relaxed from parallel spins. With the two compared states relaxed and with the full k-points, this state lies 34 meV per Fe below parallel spins. The list leaves out further states, from +55 up.", "By our own fit to the orders' energies, the couplings compete. So a non-collinear order, which this search leaves out, may be lower.", "In its magnetic order, a distortion strains the crystal by up to 2.8%, which is averaged out in the structure that is given."]}}